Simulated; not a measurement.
{"series": "Interstitial O at the dislocations of AlAs", "what_changes": "the dislocation", "about": "These values are gathered from the members' own records, and the series may have further members that aren't given here. A pair of members is compared in the methods that have both. The methods disagree on it if two put it in opposite orders, each by more than any stated margin, and it's otherwise too close to tell if one is within that margin. Signs are counted likewise. A percentage is null where the mean size is within the margin. Agreement between methods doesn't show that they're right.", "quantities": [{"quantity": "the binding energy at the best place found, with the Fermi level at mid-gap unless a note says otherwise, in eV (positive for attraction)", "methods_and_checks": ["Plane-wave PAW DFT, on periodic arrays of dislocations 1 to 4 nm apart. r²SCAN relaxed the structures, and the other methods are single points. This kind of calculation missed its small check against measurements. In Si, r²SCAN binds neutral O 44% and neutral B 90% more strongly than measured, and neutral Au 53% more weakly, though measurements average over sites. A weaker check of sites, mostly against images of nitride alloys, passed with 9 of 10: in eight cases in GaN, AlN and diamond (four from one experiment) r²SCAN puts the solute on the observed side of the core, as its size alone would, and in GaN it picks the dislocation that gathers more Al, but not the one that gathers more Mg. Binding energies in other hosts, and the charge levels, are unchecked."], "members": [{"member": "90° Shockley partial (Al core; double period)", "note": "Its charge is +2 at the core and 0 in the perfect crystal. Its record lists doubts.", "r²SCAN": 3.42, "HSE06": 3.42, "dielectric-dependent r²SCAN hybrid": 3.58}, {"member": "90° Shockley partial (As core; double period)", "note": "Its charge is −2 at the core and 0 in the perfect crystal. Its record lists doubts.", "r²SCAN": 2.28, "HSE06": 2.0, "dielectric-dependent r²SCAN hybrid": 2.13}, {"member": "30° Shockley partial (Al core)", "r²SCAN": 3.08, "HSE06": 2.92, "dielectric-dependent r²SCAN hybrid": 3.12}, {"member": "30° Shockley partial (As core)", "note": "Its record lists doubts.", "r²SCAN": 1.32, "HSE06": 1.28, "dielectric-dependent r²SCAN hybrid": 1.35}, {"member": "perfect 60° dislocation (Al core)", "r²SCAN": 3.9, "HSE06": 3.75, "dielectric-dependent r²SCAN hybrid": 3.94}, {"member": "perfect 60° dislocation (As core)", "r²SCAN": 2.37, "HSE06": 2.26, "dielectric-dependent r²SCAN hybrid": 2.35}], "agreement": {"margin": 0.03, "all methods": {"on_each_member's_sign": {"agree": 6, "disagree": 0}, "on_each_pair's_order": {"agree": 15, "disagree": 0}}, "HSE06 against r²SCAN": {"on_each_member's_sign": {"agree": 6, "disagree": 0}, "on_each_pair's_order": {"agree": 15, "disagree": 0}, "mean_difference": -0.123, "mean_absolute_difference_as_percent_of_the_mean_size": 4.5, "mean_absolute_difference_in_changes_between_members_as_percent_of_their_mean_size": 10.6}, "dielectric-dependent r²SCAN hybrid against r²SCAN": {"on_each_member's_sign": {"agree": 6, "disagree": 0}, "on_each_pair's_order": {"agree": 15, "disagree": 0}, "mean_difference": 0.0167, "mean_absolute_difference_as_percent_of_the_mean_size": 2.7, "mean_absolute_difference_in_changes_between_members_as_percent_of_their_mean_size": 10.2}}}]}